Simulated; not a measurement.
{"formula": "Na4CePu3S8", "space_group": "R-3m", "property": "relaxed structure and formation energy", "method": {"name": "r²SCAN", "program": "dft", "known_error": "On compounds of Pa to Cm in our tests, with or without rVV10, it missed over 50 measured formation enthalpies by 0.07 to 0.08 eV per atom and 147 volumes by 2.2% on average."}, "notes": ["A learned potential took the relaxation's first steps, and DFT finished it. No distortion of lower symmetry was looked for, except any that an order of spins or orbitals brings, so the crystal may be unstable against one.", "The hull is built from a list of measured and predicted phases of these elements, in the same method. Most of those were relaxed by a learned potential and then loosely by DFT, which in a few left the potential's cell as it was.", "In our tests the cohesive energies of Th to Cm missed by up to 1 eV per atom.", "The density takes Pu's mass number as 244.", "A label such as Na1 counts that element's sites, in the structure's order.", "The formation energy is relative to bcc Na, fcc Ce, distorted δ-Pu (not its usual form, antiferromagnetic in r²SCAN, unlike the real metal) and orthorhombic S₈.", "Our list of phases has no other structure of this formula, so none was compared.", "r²SCAN leaves the 4f electron of trivalent Ce at the Fermi level, which can make an insulator a metal. A partly filled 4f shell has several states in r²SCAN, and a calculation can end in one that is up to 0.1 eV per atom above the lowest.", "A partly filled 5f shell has several states in r²SCAN, and a calculation can end in one that is up to 0.1 eV per atom above the lowest, with another gap and another ranking of the magnetic orders.", "The moments on plutonium are the spins alone, without the orbital moment, which opposes the spin and is usually as large or larger. The real moments on plutonium, and their order, may be quite different, or they may vanish. With five 5f electrons plutonium's real moment is about 1 μB at most, and with six it is zero, so a larger spin here doesn't mean a larger real moment.", "Plutonium has no stable isotope, so this crystal is radioactive.", "Whether the band gap is direct is left open, since the calculated cell is nearly 4 copies of a smaller one, whose bands it folds together. r²SCAN puts the filled 5f levels of plutonium too high and the empty ones too low, so the real gap may be much wider than r²SCAN's.", "r²SCAN can choose the wrong magnetic order, or give one to a crystal that really has none.", "The moment on Ce is the spin alone, without the orbital moment, which opposes the spin and is usually larger."], "caution": "Some of these results are doubtful; see the notes after them.", "structure": {"cell": {"a": 8.219, "c": 19.771}, "sites": [["Na", "3a", 0, 0, 0], ["Na", "9e", 0.5, 0, 0], ["Ce", "3b", 0, 0, 0.5], ["Pu", "9d", 0.5, 0, 0.5], ["S", "6c", 0, 0, 0.2429], ["S", "18h", 0.1652, 0.8348, 0.089]], "relaxed_in": "r²SCAN", "before_relaxation": {"source": "a calculated one from the Alexandria database", "space_group": "R-3m", "cell": {"a": 8.127, "c": 19.872}, "sites": [["Na", "3a", 0, 0, 0], ["Na", "9e", 0.5, 0, 0], ["Ce", "3b", 0, 0, 0.5], ["Pu", "9d", 0.5, 0, 0.5], ["S", "6c", 0, 0, 0.2412], ["S", "18h", 0.1658, 0.8342, 0.0906]]}}, "values": {"formation_energy_eV_per_atom": -1.982, "energy_above_hull_meV_per_atom": 0, "cohesive_energy_eV_per_atom": 4.58, "band_gap_eV": 0.35, "density_g_per_cm3": 5.26, "volume_Å3_per_atom": 24.1, "magnetic_order": "ferromagnetic", "kind_of_order_is_decided_in_this_method": false, "net_moment_μB_per_formula_unit": 16.0, "dimensions_of_bonding": 3, "is_polar": false, "nearest_neighbours_Å": {"Pu–S": 2.81, "Ce–S": 2.84, "Na–S": 2.94}, "neighbours": {"Na1": "6 S at 2.94 Å [NaS₆ octahedron]", "Na2": "6 S (4 at 2.96 and 2 at 2.97 Å) [NaS₆ octahedron]", "Ce": "6 S at 2.84 Å [CeS₆ octahedron, angles 86 to 94°]", "Pu": "6 S (2 at 2.81 and 4 at 2.82 Å) [PuS₆ octahedron, angles 86 to 94°]", "S1": "3 Pu at 2.81 Å and 3 Na at 2.97 Å", "S2": "2 Pu at 2.82 Å, 1 Ce at 2.84 Å and 3 Na (1 at 2.94 and 2 at 2.96 Å)"}, "lowest_mixture_of_other_formulas": [{"formula": "NaPuS2", "space_group": "R-3m", "share_of_atoms": 0.75, "formation_energy_eV_per_atom": -1.938, "structure_is_by_analogy": true}, {"formula": "NaCeS2", "space_group": "R-3m", "share_of_atoms": 0.25, "formation_energy_eV_per_atom": -2.094, "structure_is_from": "the Materials Project"}], "energy_above_that_mixture_meV_per_atom": -5}, "notes_on_the_results": {"notes": ["Through its 6 S, Na1 shares edges with 6 Na and 6 Pu, and corners with 6 Ce. Through its 6 S, Na2 shares edges with 6 Na, 2 Ce and 4 Pu, and corners with 6 Pu. Through its 6 S, Ce shares edges with 6 Na and 6 Pu, and corners with 6 Na. Through its 6 S, Pu shares edges with 6 Na, 2 Ce and 4 Pu, and corners with 6 Na.", "The magnetic order is undecided, since the lowest states are too close to rank with confidence.", "Its bands and formation energy have no values with spin–orbit coupling, since the further runs for that didn't find the crystal's gap again, even without the coupling. In r²SCAN their gaps are none with it and 0.22 eV without it, on their own k-mesh."]}, "run_times": {"relaxation_and_ground_state": ["The learned potential PET-OMat, first guess at the structure, which DFT may not use (16 atoms): 12 s on 4 vCPUs (AMD EPYC).", "r²SCAN single point, 6 runs (16 atoms, spin-polarised): from 51 s to 4.2 min (both of those: 3×3×3 k-mesh, light settings) on 4 vCPUs (Intel Xeon), summing to 11 min.", "r²SCAN single point, 8 runs (spin-polarised): from 40 s (16 atoms, 5×5×5 k-mesh) to 2.0 min (32 atoms, 32 k-points, light settings) on 16 vCPUs, summing to 9.3 min.", "r²SCAN relaxation (16 atoms, 5×5×5 k-mesh, spin-polarised, 5 steps): 3.4 min on 16 vCPUs (Intel Xeon).", "r²SCAN single point with band energies, 3 runs (16 atoms, spin-polarised): from 32 s (3×3×3 k-mesh, bands at 14 k-points) to 60 s (128 k-points, bands at 61 k-points) on 16 vCPUs (AMD EPYC), summing to 2.4 min.", "r²SCAN+SOC single point with band energies (16 atoms, 3×3×3 k-mesh, bands at 14 k-points): 5.7 min on 16 vCPUs (AMD EPYC).", "Together these used 6.3 vCPU-hours."]}}